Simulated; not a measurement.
{"formula": "SrY2Ag2Al7", "space_group": "R-3m", "property": "Bader charges", "method": {"name": "r²SCAN, with Bader's analysis of the density", "program": "our DFT code", "known_error": "In our tests on over 100 crystals, our DFT code's and VASP's mean charges of an element differed by 0.01 e in the median, and by about 0.3 e at most, in perchlorates, where our DFT code's match a calculation with all the electrons."}, "notes": ["Sites are numbered by element in the order of the structure's list, and are given only where an element's atoms differ by 0.05 e or more.", "A Bader charge is not an oxidation state: in a salt it's usually smaller, and in an alloy it also counts how the atoms share the space.", "Our own script averages the atoms' charges, and gives any maximum of the density on a bond between two like atoms of a non-metal or metalloid to those atoms.", "Electrons between the atoms, as in an electride, count as an atom's unless the density has a maximum there."], "structure": {"cell": {"a": 5.612, "c": 26.52}, "sites": [["Sr", "3a", 0, 0, 0], ["Y", "6c", 0, 0, 0.143], ["Ag", "6c", 0, 0, 0.3358], ["Al", "3b", 0, 0, 0.5], ["Al", "18h", 0.1626, 0.8374, 0.2491]], "relaxed_in": "r²SCAN", "starting_structure": "a calculated one from the Open Quantum Materials Database"}, "values": {"mean_charges_e": {"Sr": 1.33, "Y": 1.43, "Ag": -1.24, "Al": -0.24}, "charges_of_unlike_sites_e": {"Al1": -0.32, "Al2": -0.23}, "mean_basin_volumes_Å3": {"Sr": 18.5, "Y": 17.2, "Ag": 24.8, "Al": 19.8}}, "ground_state": {"method": "r²SCAN", "program": "our DFT code", "energy_above_hull_meV_per_atom": 0, "magnetic_order": "none"}, "run_times": {"this_property": ["Our DFT code, r²SCAN single point with Bader charges (12 atoms, 392 k-points): 27 s on 4 vCPUs (AMD EPYC)."]}}